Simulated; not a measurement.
{"formula": "Cu3NiCl8", "space_group": "C2/m", "property": "relaxed structure and formation energy", "method": {"name": "r²SCAN+U+rVV10 (U = 3 eV on Cu and 2.4 eV on Ni)", "program": "dft", "known_error": "On oxides, oxysalts and halides of mono- and divalent Cu in our tests, each left out of the fit of its elements' energies, it missed measured formation enthalpies by 0.02 eV per atom on average. Its competing phases and elements may have used any of our builds. Put on one zero, their energies agreed within 0.13 meV per atom in nine of ten, but about one magnetic run in fifty ended in another state."}, "notes": ["A learned potential took the relaxation's first steps, and DFT finished it. No distortion of lower symmetry was looked for, except any that an order of spins or orbitals brings, so the crystal may be unstable against one.", "The hull is built from a list of measured and predicted phases of these elements, in the same method. Most of those were relaxed by a learned potential and then loosely by DFT, which in a few left the potential's cell as it was.", "The energies of the metals with a U, and of O₂, F₂ and Cl₂, each have a shift that is fitted to measured formation enthalpies.", "A label such as Cu1 counts that element's sites, in the structure's order.", "The formation energy is relative to Cu's fitted energy, Ni's fitted energy and Cl₂'s fitted energy.", "Our list of phases has no other structure of this formula, so none was compared.", "Its gap is called direct or indirect in the zone of the magnetic cell, which is twice as large as the crystal's primitive cell and folds its bands.", "In our tests on five chlorides and bromides, the gap in r²SCAN with a U was up to 1.5 eV too narrow.", "r²SCAN+U+rVV10 can choose the wrong magnetic order, or give one to a crystal that really has none.", "Where Cu is beyond divalent, the gap and the moments can be false: r²SCAN with a U gave both to LaCuO₃, whose films are paramagnetic metals (Wang et al., arXiv:2504.07369, 2025)."], "caution": "Some of these results are doubtful; see the notes after them.", "values": {"formation_energy_eV_per_atom": -0.81, "energy_above_hull_meV_per_atom": 16, "band_gap_eV": 0.88, "gap_is_direct": false, "least_direct_gap_eV": 1.17, "density_g_per_cm3": 3.6, "volume_Å3_per_atom": 20.48, "magnetic_order": "antiferromagnetic", "kind_of_order_is_decided_in_this_method": true, "net_moment_μB_per_formula_unit": 0.0, "dimensions_of_bonding": 2, "is_polar": false, "nearest_neighbours_Å": {"Cu–Cl": 2.28, "Ni–Cl": 2.36}, "neighbours": {"Cu1": "6 Cl (4 at 2.29 and 2 at 2.81 Å) [CuCl₆ octahedron, uneven bonds]", "Cu2": "6 Cl (2 at 2.28, 2 at 2.34 and 2 at 2.75 Å) [CuCl₆ octahedron, uneven bonds, angles 84 to 96°]", "Ni": "6 Cl (4 at 2.36 and 2 at 2.52 Å) [NiCl₆ octahedron, angles 86 to 94°]", "Cl1": "3 Cu (2 at 2.28 and 1 at 2.81 Å, the nearest two 94° apart)", "Cl2": "2 Cu at 2.34 Å and 1 Ni at 2.52 Å", "Cl3": "2 Cu at 2.29 and 2.75 Å and 1 Ni at 2.36 Å"}, "shortest_distances_of_other_pairs_Å": {"Cu–Cu": 3.35, "Cu–Ni": 3.35}, "lowest_mixture_of_other_formulas": [{"formula": "CuCl2", "space_group": "C2/m", "share_of_atoms": 0.75, "formation_energy_eV_per_atom": -0.754, "structure_is_from": "the Materials Project"}, {"formula": "NiCl2", "space_group": "R-3m", "share_of_atoms": 0.25, "formation_energy_eV_per_atom": -1.039, "structure_is_from": "the Materials Project"}], "energy_above_that_mixture_meV_per_atom": 16}, "structure": {"cell": {"a": 12.853, "b": 6.697, "c": 6.822, "beta": 123.15}, "sites": [["Cu", "2a", 0, 0, 0], ["Cu", "4e", 0.25, 0.25, 0], ["Ni", "2b", 0, 0.5, 0], ["Cl", "4i", 0.2604, 0, 0.2373], ["Cl", "4i", 0.2664, 0, 0.7786], ["Cl", "8j", 0.0052, 0.2425, 0.2416]], "relaxed_in": "r²SCAN+U+rVV10 (U = 3 eV on Cu and 2.4 eV on Ni)", "before_relaxation": {"source": "a calculated one from the Alexandria database", "space_group": "C2/m", "cell": {"a": 13.546, "b": 6.708, "c": 7.15, "beta": 120.33}, "sites": [["Cu", "2a", 0, 0, 0], ["Cu", "4e", 0.25, 0.25, 0], ["Ni", "2b", 0, 0.5, 0], ["Cl", "4i", 0.2553, 0, 0.2197], ["Cl", "4i", 0.2857, 0, 0.8073], ["Cl", "8j", 0.0034, 0.2441, 0.2259]]}}, "notes_on_the_results": {"notes": ["Through its 6 Cl, each Cu shares edges with 4 Cu and 2 Ni. Through its 6 Cl, Ni shares edges with 6 Cu.", "The strongest bonds, judged by their lengths, form layers, and the shortest contact between those is Cl–Cl at 3.60 Å.", "Occupations of the d shells' natural orbitals, out of 1 for each spin, with U = 3 eV on Cu and 2.4 eV on Ni: Cu1, majority 1.00 × 3, 0.99 × 2 and minority 1.00 × 3, 0.99, 0.46; Cu2, majority 1.00 × 4, 0.99 and minority 1.00 × 3, 0.99, 0.45; Ni, majority 1.00 × 5 and minority 1.00 × 2, 0.99, 0.21, 0.15.", "The electrons with a U may settle in several states, and this is the lowest that a search found in this cell."]}, "run_times": {"relaxation_and_ground_state": ["The learned potential PET-OMat, first guess at the structure, which DFT may not use (12 atoms): 8 s on 4 vCPUs (AMD EPYC).", "r²SCAN+U+rVV10 single point, 8 runs (12 atoms): from 11 s (48 k-points, light settings) to 36 s (32 k-points, spin-polarised) on 4 vCPUs (Intel Xeon), summing to 3.0 min.", "r²SCAN+U+rVV10 single point, 23 runs (spin-polarised): from 6 s (12 atoms, 48 k-points, light settings) to 48 s (24 atoms, 54 k-points, light settings) on 16 vCPUs (Intel Xeon), summing to 5.7 min.", "r²SCAN+U+rVV10 search for the lowest filling of the orbitals, 2 runs (spin-polarised, light settings): 47 s (24 atoms, 9 k-points) and 1.9 min (12 atoms, 16 k-points) on 4 vCPUs (Intel Xeon).", "r²SCAN+U+rVV10 relaxation, 5 runs (spin-polarised): from 21 s (12 atoms, 72 k-points, 2 steps) to 49 s (24 atoms, 98 k-points, 5 steps) on 16 vCPUs (Intel Xeon), summing to 2.8 min.", "r²SCAN+U+rVV10 single point with band energies, 3 runs (24 atoms, 98 k-points, spin-polarised): from 52 s (bands at 10 k-points) to 2.2 min (bands at 38 k-points) on 16 vCPUs (Intel Xeon), summing to 5.2 min.", "Together these used 4.0 vCPU-hours."]}}